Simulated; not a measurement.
{"material": "amorphous SiO₂/largely crystalline HfO₂ with an oxide layer of Pm", "family": "dipole layers between amorphous silica and largely crystalline hafnia", "design": {"dopant": "Pm", "codopant": null, "share": 50}, "added_cations_1e14_per_cm2": {"Pm": 7.26}, "method": "Learned potentials made this structure. NEP89 quenched the two films, and PET-MAD relaxed them, and then, with every mass set to 25 u, melted the middle of the stack at 5000 K, held it at 3200 K for 4.5 ps, cooled it to 1400 K in 9 ps and then to 100 K, and relaxed it. r²SCAN in our DFT code at 500 eV (PAW, Γ point, dipole correction) then relaxed it for up to 12 steps, towards 0.12 eV/Å. Atoms tagged 0 stayed where the potentials put them, and those tagged 2 moved as one body. The undoped stacks' and crystalline oxides' values were calculated beforehand in our DFT code, with the same PAW files. A threshold shift is the vacuum step of a blank, which is the same stack with a layer of HfO₂, less this stack's. The learned potential is poor for open 4f shells, so it melted La in place of Pm, and only the DFT relaxation tells the two apart. There Pm is trivalent, with its 4f electrons held in the core, so their levels are left out of the gap.", "check_against_measurements": "This method missed its check: for six elements, differences between mean shifts were 0.32 V off, where 0.25 was allowed and predicting no change gives 0.44. That supports a large change's direction, and not its size. The other quantities are unchecked. No measured shift was compared for Pm.", "limits": "There is no silicon channel, gate metal or fixed charge, and the layer was put at the interface by hand. The potentials have no explicit long-range electrostatics. PET-MAD's energies favour large dipoles more than r²SCAN's do, so it probably exaggerates differences between layers. The slab's free faces can set its gap. The melt's height is fixed by an assumed volume for each oxide, which the added thickness mostly repeats.", "note": "This is one small glass. Its step scatters from glass to glass by 0.6 to 1.2 V, depending on the layer, so only the mean of many is a prediction. A state's shares are as our DFT code divides it among the atoms, and another division would give other shares.", "caution": "Some of these results are doubtful; see the notes after them.", "zero_of_the_shifts": "The blank only adds HfO₂ to HfO₂, which should shift nothing, yet its vacuum step lies 0.26 ± 0.05 V from that of the stack with no layer, for an unknown cause. So the zero of these shifts is unsure by about that much, and those from the blank were mostly more negative than the measured ones.", "threshold_shift_of_all_cells_V": {"mean": -0.532, "standard_error": 0.08, "cells": 127, "mean_from_the_stack_with_no_layer": -0.267}, "r2SCAN": {"vacuum_step_hafnia_less_silica_eV": 0.177, "slab_gap_eV": 2.951, "highest_filled_state_shares": {"O": 0.95, "Si": 0.0, "Hf": 0.05, "Pm": 0.0}, "lowest_empty_state_shares": {"O": 0.56, "Si": 0.42, "Hf": 0.0, "Pm": 0.02}, "threshold_shift_V": -1.638, "largest_force_left_eV_per_angstrom": 0.065, "dopants": {"Pm": {"effective_coordination_number": 5.64, "oxygen_bond_angstrom": 2.387, "share_of_its_oxygens_on_Si": 0.58, "share_of_its_oxygens_on_Hf": 0.58}}, "Si_O_Si_bridges": 38, "oxygens_on_one_Si": 20, "O_O_bonds": 0}, "structure_from_the_learned_potentials": {"cell_angstrom": [10.5, 10.5, 29.0], "elements": "O Si O O O O O O O O O O O Si Si Si O O Si Si O O O O Si Si O Si Si O Si O Si O O O O Si O Si Si O O O Si O O O O O Si O O O O O O O Si O Si O Si O O Si Si Si Si O O O Hf O O Hf Hf O O O O O O O O O O O O Hf O O O Hf O Hf O O O O O O Hf O Hf O O Hf Hf Hf O O Hf O O O Hf Hf O O O O Hf O Hf Hf O Hf O Hf O Hf O O Hf Hf O O O Hf O O O Hf Pm O O Pm O O O O O Pm O Pm O Pm Pm Pm O O O Pm", "tags": "01100111000100001100110111110001100100111000001010010110000111100011001111121122222111212221111211212221112211212222112211212122112221122211121211111111111111111111", "positions_angstrom": [[9.02, 7.674, 5.929], [9.864, 7.534, 14.824], [9.83, 1.49, 10.529], [6.569, 7.898, 8.539], [5.704, 0.952, 7.581], [9.324, 3.548, 12.171], [9.904, 5.896, 14.535], [2.387, 1.392, 9.985], [7.184, 9.766, 5.991], [5.627, 4.313, 5.363], [6.888, 3.154, 7.248], [1.269, 3.257, 11.276], [9.786, 10.264, 5.889], [10.114, 6.482, 6.267], [3.222, 9.884, 6.209], [6.782, 3.162, 5.62], [0.36, 7.636, 16.136], [10.389, 2.737, 14.379], [4.653, 4.762, 6.629], [9.652, 3.538, 5.904], [5.711, 6.087, 10.234], [1.515, 0.784, 12.354], [3.261, 10.345, 7.761], [5.814, 2.662, 9.596], [5.981, 5.535, 11.76], [1.887, 7.729, 9.696], [1.789, 9.396, 9.599], [5.423, 0.104, 17.61], [9.175, 4.836, 8.526], [6.327, 1.685, 5.129], [5.993, 0.391, 6.057], [8.178, 8.92, 10.647], [3.193, 6.832, 12.419], [0.166, 2.249, 5.762], [3.303, 5.57, 6.204], [7.918, 3.756, 14.418], [5.41, 5.811, 7.595], [2.508, 6.942, 6.621], [2.99, 7.287, 10.822], [5.564, 2.527, 11.189], [7.794, 8.715, 9.181], [2.224, 7.022, 8.214], [3.272, 8.268, 6.129], [9.987, 6.098, 7.859], [8.67, 9.215, 6.42], [1.891, 0.118, 5.588], [6.46, 1.211, 11.589], [4.352, 3.371, 7.465], [5.689, 1.932, 13.847], [10.084, 5.055, 5.457], [0.534, 0.724, 6.291], [9.836, 4.311, 9.907], [1.067, 7.062, 5.91], [5.375, 1.231, 16.447], [4.595, 5.94, 12.534], [8.748, 9.251, 8.041], [8.274, 3.358, 5.048], [9.363, 3.619, 7.487], [5.638, 2.512, 8.054], [4.013, 2.355, 11.464], [6.73, 0.92, 13.178], [1.9, 5.991, 12.936], [10.213, 2.985, 10.878], [4.597, 10.316, 5.489], [0.81, 0.624, 7.921], [6.348, 6.304, 8.794], [2.41, 2.11, 11.735], [8.952, 2.882, 13.631], [2.168, 0.381, 8.811], [7.698, 5.417, 8.79], [6.74, 9.95, 13.824], [0.429, 7.448, 10.37], [0.15, 7.913, 18.304], [8.903, 6.722, 18.139], [7.576, 9.059, 20.186], [2.044, 0.892, 23.52], [2.281, 4.974, 19.779], [4.036, 9.807, 17.799], [3.793, 7.291, 23.951], [3.793, 10.098, 23.892], [7.292, 10.1, 23.9], [7.295, 2.041, 23.95], [3.794, 4.848, 23.897], [8.562, 1.641, 19.605], [6.906, 3.637, 20.361], [3.768, 6.304, 20.211], [9.034, 4.895, 21.944], [4.095, 7.335, 16.259], [9.043, 7.616, 22.136], [9.043, 0.894, 23.522], [5.542, 10.143, 21.938], [0.279, 3.983, 17.061], [5.822, 4.237, 18.078], [7.001, 2.548, 18.677], [0.215, 8.92, 20.198], [2.044, 6.142, 23.524], [8.425, 2.1, 17.115], [3.682, 8.907, 20.253], [9.033, 10.143, 21.938], [0.5, 0.921, 18.989], [7.292, 4.85, 23.905], [5.543, 4.894, 21.943], [5.545, 0.893, 23.524], [10.309, 8.157, 13.358], [5.604, 5.252, 19.918], [3.717, 3.654, 20.231], [3.794, 2.039, 23.95], [0.295, 3.479, 22.424], [4.144, 2.09, 15.066], [3.696, 7.732, 18.638], [2.041, 4.89, 21.942], [0.212, 10.346, 15.234], [3.796, 8.728, 22.421], [2.045, 2.364, 22.132], [5.544, 7.616, 22.138], [2.041, 10.139, 21.937], [4.813, 5.483, 16.713], [9.206, 5.432, 19.896], [0.292, 10.098, 23.89], [0.295, 7.291, 23.95], [2.993, 5.614, 17.945], [8.622, 4.12, 18.588], [0.294, 8.728, 22.42], [3.176, 0.296, 14.736], [7.294, 3.484, 22.427], [9.253, 10.313, 19.864], [7.295, 7.292, 23.952], [3.795, 3.479, 22.424], [0.338, 3.756, 20.102], [10.117, 2.658, 18.383], [0.296, 2.039, 23.949], [9.042, 6.145, 23.527], [5.546, 2.366, 22.138], [7.355, 6.316, 20.101], [7.359, 7.965, 18.593], [5.545, 6.144, 23.528], [9.044, 2.367, 22.136], [0.293, 4.849, 23.895], [1.972, 8.526, 17.987], [1.354, 1.255, 14.443], [5.74, 1.006, 18.935], [2.044, 7.613, 22.134], [2.19, 2.318, 15.952], [7.293, 8.733, 22.424], [8.477, 10.472, 15.813], [0.542, 6.302, 19.529], [6.474, 6.009, 15.772], [10.146, 6.06, 12.131], [8.345, 1.343, 13.463], [9.129, 9.311, 18.058], [3.564, 8.055, 13.412], [6.591, 9.479, 17.319], [5.584, 6.919, 18.421], [2.488, 8.76, 15.462], [8.398, 8.075, 15.242], [1.643, 4.453, 15.231], [7.184, 6.338, 12.464], [2.663, 0.321, 19.688], [8.472, 4.863, 16.251], [10.415, 9.895, 11.34], [6.159, 3.928, 11.756], [4.075, 4.139, 15.487], [2.624, 2.679, 13.419], [6.103, 7.669, 14.192]]}, "structure_after_r2SCAN": {"cell_angstrom": [10.5, 10.5, 29.0], "elements": "O Si O O O O O O O O O O O Si Si Si O O Si Si O O O O Si Si O Si Si O Si O Si O O O O Si O Si Si O O O Si O O O O O Si O O O O O O O Si O Si O Si O O Si Si Si Si O O O Hf O O Hf Hf O O O O O O O O O O O O Hf O O O Hf O Hf O O O O O O Hf O Hf O O Hf Hf Hf O O Hf O O O Hf Hf O O O O Hf O Hf Hf O Hf O Hf O Hf O O Hf Hf O O O Hf O O O Hf Pm O O Pm O O O O O Pm O Pm O Pm Pm Pm O O O Pm", "tags": "01100111000100001100110111110001100100111000001010010110000111100011001111121122222111212221111211212221112211212222112211212122112221122211121211111111111111111111", "positions_angstrom": [[9.02, 7.674, 5.929], [9.881, 7.635, 14.501], [9.78, 1.465, 10.504], [6.569, 7.898, 8.539], [5.704, 0.952, 7.581], [9.235, 3.592, 12.085], [9.931, 5.981, 14.244], [2.393, 1.438, 9.931], [7.184, 9.766, 5.991], [5.627, 4.313, 5.363], [6.888, 3.154, 7.248], [1.201, 3.279, 11.202], [9.786, 10.264, 5.889], [10.114, 6.482, 6.267], [3.222, 9.884, 6.209], [6.782, 3.162, 5.62], [0.407, 7.744, 15.79], [10.343, 2.822, 14.232], [4.653, 4.762, 6.629], [9.652, 3.538, 5.904], [5.674, 6.092, 10.211], [1.483, 0.797, 12.243], [3.261, 10.345, 7.761], [5.82, 2.723, 9.583], [5.961, 5.586, 11.749], [1.868, 7.742, 9.664], [1.781, 9.417, 9.61], [5.398, 0.21, 17.373], [9.175, 4.836, 8.526], [6.327, 1.685, 5.129], [5.993, 0.391, 6.057], [8.2, 9.005, 10.633], [3.171, 6.869, 12.35], [0.166, 2.249, 5.762], [3.303, 5.57, 6.204], [7.843, 3.869, 14.319], [5.41, 5.811, 7.595], [2.508, 6.942, 6.621], [2.978, 7.275, 10.753], [5.527, 2.587, 11.176], [7.78, 8.743, 9.186], [2.224, 7.022, 8.214], [3.272, 8.268, 6.129], [9.987, 6.098, 7.859], [8.67, 9.215, 6.42], [1.891, 0.118, 5.588], [6.4, 1.234, 11.523], [4.352, 3.371, 7.465], [5.566, 2.025, 13.7], [10.084, 5.055, 5.457], [0.534, 0.724, 6.291], [9.838, 4.333, 9.894], [1.067, 7.062, 5.91], [5.334, 1.466, 16.327], [4.581, 6.02, 12.524], [8.748, 9.251, 8.041], [8.274, 3.358, 5.048], [9.363, 3.619, 7.487], [5.638, 2.512, 8.054], [3.963, 2.452, 11.386], [6.64, 0.995, 13.12], [1.895, 5.98, 12.835], [10.144, 2.961, 10.846], [4.597, 10.316, 5.489], [0.81, 0.624, 7.921], [6.348, 6.304, 8.794], [2.365, 2.148, 11.65], [8.868, 2.963, 13.569], [2.168, 0.381, 8.811], [7.698, 5.417, 8.79], [6.639, 10.039, 13.797], [0.4, 7.47, 10.293], [0.091, 8.028, 17.957], [8.862, 6.835, 17.756], [7.524, 9.177, 19.805], [1.999, 1.052, 23.123], [2.199, 5.09, 19.398], [3.976, 9.965, 17.503], [3.748, 7.451, 23.555], [3.748, 10.258, 23.496], [7.246, 10.26, 23.503], [7.249, 2.201, 23.554], [3.748, 5.009, 23.501], [8.535, 1.844, 19.264], [6.9, 3.79, 19.951], [3.68, 6.414, 19.828], [8.988, 5.055, 21.547], [4.1, 7.486, 15.93], [8.997, 7.777, 21.74], [8.997, 1.055, 23.126], [5.496, 10.303, 21.542], [0.156, 4.252, 16.712], [5.68, 4.313, 17.723], [6.933, 2.648, 18.262], [0.23, 9.176, 19.773], [1.998, 6.303, 23.128], [8.392, 2.02, 16.763], [3.644, 8.977, 19.896], [8.987, 10.304, 21.542], [0.341, 1.019, 18.472], [7.246, 5.011, 23.509], [5.497, 5.055, 21.546], [5.499, 1.054, 23.127], [10.317, 8.196, 13.018], [5.529, 5.349, 19.545], [3.682, 3.835, 19.838], [3.748, 2.199, 23.553], [0.249, 3.64, 22.028], [4.039, 2.203, 14.949], [3.659, 7.824, 18.305], [1.996, 5.051, 21.545], [0.102, 10.352, 14.934], [3.75, 8.889, 22.025], [1.999, 2.524, 21.736], [5.498, 7.776, 21.742], [1.995, 10.3, 21.54], [4.74, 5.59, 16.392], [9.114, 5.48, 19.472], [0.246, 10.259, 23.493], [0.249, 7.451, 23.553], [2.887, 5.776, 17.555], [8.493, 4.228, 18.072], [0.249, 8.888, 22.024], [3.099, 0.401, 14.628], [7.248, 3.644, 22.03], [9.136, 10.494, 19.466], [7.25, 7.453, 23.556], [3.749, 3.64, 22.027], [0.241, 3.886, 19.672], [10.022, 2.77, 17.913], [0.25, 2.2, 23.552], [8.997, 6.305, 23.131], [5.5, 2.527, 21.742], [7.314, 6.434, 19.702], [7.296, 8.051, 18.246], [5.499, 6.304, 23.132], [8.998, 2.528, 21.74], [0.247, 5.009, 23.499], [1.921, 8.704, 17.674], [1.264, 1.306, 14.321], [5.894, 0.996, 18.701], [1.998, 7.774, 21.738], [2.064, 2.398, 15.84], [7.248, 8.894, 22.028], [8.399, 10.472, 15.574], [0.443, 6.458, 19.207], [6.425, 6.145, 15.524], [10.278, 5.993, 11.959], [8.237, 1.43, 13.442], [9.048, 9.398, 17.686], [3.468, 8.152, 13.271], [6.501, 9.552, 16.936], [5.519, 7.008, 18.083], [2.484, 8.869, 15.264], [8.397, 8.098, 14.943], [1.57, 4.495, 14.996], [7.131, 6.449, 12.42], [2.304, 0.135, 19.237], [8.469, 5.196, 15.926], [10.442, 9.853, 11.271], [6.138, 3.982, 11.748], [3.921, 4.256, 15.214], [2.531, 2.738, 13.307], [6.046, 7.779, 14.04]]}, "notes_on_the_results": {"known_limit": "Where our DFT code holds a lanthanide's 4f shell in the core, it uses pslibrary's PAW files with an added f projector. That projector was set by agreement with VASP, so a repeat in VASP isn't wholly independent. "}, "run_times": ["melt and quench of 2 cells with the learned potential PET-MAD, 64 runs (164 atoms): 2,072 to 5,028 s each on 4 vCPUs (AMD EPYC, Intel Xeon).", "r²SCAN relaxation in our DFT code, 128 runs (164 atoms): 156 to 1,005 s each on 16 vCPUs (AMD EPYC, Intel Xeon).", "HSE06 single point in our DFT code, 4 runs (164 atoms): 430 to 716 s each on 16 vCPUs (AMD EPYC, Intel Xeon)."]}